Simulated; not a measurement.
{"formula": "MgC2", "space_group": "P4_2/mnm", "property": "band gap under pressure", "method": {"name": "r²SCAN, from cells of slightly less and more volume with the shape and atoms relaxed, at 0 K", "program": "dft", "known_error": "In our tests of r²SCAN on nine mostly stiff crystals without moments, the gap's dE/d ln V was on average 1.0 eV from the measured one and its dE/dP 7 meV per GPa, though a soft crystal's error per GPa can be many times that."}, "notes": ["The remaining notes are on the crystal's structure and ground state.", "The gap in r²SCAN is typically 20 to 30% too narrow, by our tests."], "structure": {"cell": {"a": 3.936, "c": 4.935}, "sites": [["Mg", "2a", 0, 0, 0], ["C", "4f", 0.3882, 0.3882, 0]], "relaxed_in": "r²SCAN", "starting_structure": "a calculated one from the Materials Project"}, "values": {"gap_slope_with_pressure_meV_per_GPa": -50.4, "gap_slope_with_log_volume_eV": 4.0, "least_direct_gap_slope_with_log_volume_eV": 3.73, "hydrostatic_bulk_modulus_GPa": 79.4}, "ground_state": {"method": "r²SCAN", "program": "dft", "energy_above_hull_meV_per_atom": 310, "band_gap_eV": 2.9, "magnetic_order": "none"}, "notes_on_the_results": {"notes": ["With 2% less and more volume (steps of 0.02 in ln V), and the shape and atoms relaxed, the pressure changes by +1.66 and −1.51 GPa, which is a bulk modulus of 79.4 GPa. Each 1% of volume changes a by 0.23% and c by 0.54%.", "The r²SCAN gap changes by −81 meV when squeezed and by +79 meV when stretched, so dE/d ln V is 4.00 eV and dE/dP is −50.4 meV per GPa.", "The least direct gap changes by −76 meV when squeezed and by +73 meV when stretched, so its dE/d ln V is 3.73 eV and its dE/dP is −47.0 meV per GPa."]}, "run_times": {"this_property": ["r²SCAN relaxation in a fixed cell, 5 runs (6 atoms, 490 k-points): from 5 s (1 step) to 9 s (4 steps) on 4 vCPUs (AMD EPYC), summing to 33 s.", "r²SCAN single point with band energies, 3 runs (6 atoms, 108 k-points): from 5 s (bands at 39 k-points) to 5 s (bands at 45 k-points) on 4 vCPUs (AMD EPYC), summing to 15 s.", "Together these used 3.2 vCPU-minutes."]}}